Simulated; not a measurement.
{"formula": "Y2Co3Al", "space_group": "P6_3/mmc", "property": "plasma frequency and Fermi velocity", "method": {"name": "r²SCAN", "program": "The DFT code and BoltzTraP2 26.3.1", "known_error": "In our tests on 28 metals, its plasma frequencies missed the measured ones by 13% in the median and were mostly too high, most of all in the magnets Fe and FeSn, at 1.7 and 2.6 times the measured."}, "notes": ["BoltzTraP2 interpolated the bands from 3744 irreducible k-points. The sums over the Fermi surface are at 300 K, without spin–orbit coupling. The plasma frequency is Drude's, unscreened. All electrons are taken to have one mean free path λ, which isn't calculated. Correlations that make electrons heavier are left out.", "These are the figures of the magnetic order that is given, and can change much with that order.", "The remaining notes are on the crystal's structure and ground state.", "r²SCAN puts the magnetic metals Cr, Fe and Co too low in energy beside many of their compounds, so one that has been made can seem unstable, most of all where that element is among its competing phases.", "r²SCAN can give a metal moments that are too large, or that the real one lacks, and can choose the wrong order."], "structure": {"cell": {"a": 5.183, "c": 8.644}, "sites": [["Y", "4f", "1/3", "2/3", 0.0694], ["Co", "6h", 0.8277, 0.6554, 0.25], ["Al", "2a", 0, 0, 0]], "relaxed_in": "r²SCAN", "starting_structure": "a calculated one from the Alexandria database"}, "values": {"plasma_frequency_eV": 2.55, "rms_fermi_velocity_1e5_m_per_s": 2.67, "resistivity_times_mean_free_path_1e-16_ohm_m2": 24.5, "lowest_plasma_frequency_eV": 1.97, "highest_plasma_frequency_eV": 3.43, "resistivity_times_mean_free_path_along_best_axis_1e-16_ohm_m2": 16.4, "resistivity_times_mean_free_path_along_worst_axis_1e-16_ohm_m2": 32.5, "spin_polarisation_of_current_percent": 15}, "ground_state": {"method": "r²SCAN", "program": "dft", "energy_above_hull_meV_per_atom": 37, "magnetic_order": "ferromagnetic"}, "notes_on_the_results": {"notes": ["The plasma frequency is 1.97 eV in the ab plane and 3.43 along c, with a root mean square of 2.55.", "The resistivity times λ is 32.5 × 10⁻¹⁶ Ω m² in the ab plane and 16.4 along c, with a harmonic mean of 24.5.", "The mean plasma frequency is 1.93 eV for the majority spin and 1.67 eV for the minority spin, which add in squares. In these sums the two spins have 0.13 and 0.46 states per eV and atom, with root-mean-square velocities of 4.31 and 1.97 × 10⁵ m/s. With one relaxation time, the current's spin polarisation is 15%, in favour of the majority spin."]}, "run_times": {"this_property": ["r²SCAN single point with band energies, 21 runs (12 atoms, 600 k-points, spin-polarised): from 16 s (bands at 48 k-points) to 47 s (bands at 468 k-points) on 16 vCPUs (AMD EPYC), summing to 12 min.", "BoltzTraP2, band interpolation and Boltzmann transport, 5 runs (12 atoms): from 5 s (17 bands, 48 irreducible k-points) to 24 s (18 bands, 1,320 irreducible k-points) on 4 vCPUs (AMD EPYC), summing to 48 s.", "BoltzTraP2, band interpolation and Boltzmann transport (12 atoms, 18 bands, 3,744 irreducible k-points): 2.1 min on 32 vCPUs (AMD EPYC).", "Together these used 4.3 vCPU-hours."]}}